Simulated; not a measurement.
{"formula": "Cs2AuTaS4", "space_group": "Fddd", "property": "orbital make-up of the electronic states", "method": {"name": "r²SCAN+rVV10, with Löwdin's projections of the states", "program": "our DFT code", "known_error": "In our tests on 61 crystals, our DFT code and VASP agreed within 0.05 eV on a centre and 1 point on a share nine times in ten, but another choice of orbitals often changes a share by 10 to 60% of itself, and typically moves a centre by 0.1 eV, or by 0.3 for an early metal's d and 0.7 for a metal's p."}, "notes": ["Our DFT code projects the states on free atoms' orbitals, made orthogonal by Löwdin's method, and our own script averages over energy, so counts and shares are approximate.", "A shell's centre is the mean energy of the middle 80% of its filled states, over all its element's atoms, and its marks are the means around their 10% and 90% points. Its count includes its share of the bonds, so a formally empty shell has one too.", "Energies are from the valence-band top, and states are counted down to −12 eV, or −17 for Cs 5p, Ta 5d and S 3p. A shell may have gaps between its marks, so its centre is a mean and needn't be a level. Weight in a distant band can pull a mark far out, and the centre too.", "The shares of the highest filled and the lowest empty state are means over any states that are degenerate with them. Those within 0.3 eV can differ, since a flatter band nearby can outweigh that state.", "The rest of the states lies in shells that aren't named, such as most elements' outer s, or in no orbital, as between the atoms. Most metals' empty p shells aren't projected on, so their neighbours' counts and shares take in part of that weight.", "The empty d shell of Cs isn't projected on, so the other atoms' shares take in part of that weight.", "These states are calculated without spin–orbit coupling, which would split Au 5d, Cs 5p and Ta 5d.", "The remaining notes are on the crystal's structure and ground state.", "The gap in r²SCAN+rVV10 is typically 20 to 30% too narrow, by our tests."], "structure": {"origin_choice": 2, "cell": {"a": 5.834, "b": 14.07, "c": 24.403}, "sites": [["Cs", "16g", 0.125, 0.125, 0.4448], ["Au", "8a", 0.125, 0.125, 0.125], ["Ta", "8b", 0.125, 0.125, 0.625], ["S", "32h", 0.0942, 0.2785, 0.9299]], "relaxed_in": "r²SCAN+rVV10", "starting_structure": "a calculated one, made by putting other elements into a structure from the Materials Project or the Crystallography Open Database and relaxing it with the learned potential PET-OMat"}, "values": {"filled_shells": {"Cs 5p": {"electrons_per_atom": 6.0, "centre_eV": -7.93, "lower_mark_eV": -8.1, "upper_mark_eV": -7.6}, "Au 5d": {"electrons_per_atom": 9.5, "centre_eV": -3.37, "lower_mark_eV": -4.6, "upper_mark_eV": -0.8}, "Ta 5d": {"electrons_per_atom": 3.8, "centre_eV": null, "lower_mark_eV": null, "upper_mark_eV": -1.6}, "S 3p": {"electrons_per_atom": 4.7, "centre_eV": -2.34, "lower_mark_eV": -4.4, "upper_mark_eV": -0.4}}, "shares_within_0.3_eV_of_the_valence_band_top_percent": {"S 3p": 74, "Au 5d": 21, "Ta 5d": 1, "the rest": 3}, "shares_within_0.3_eV_of_the_conduction_band_bottom_percent": {"Ta 5d": 51, "S 3p": 28, "Au 5d": 2, "the rest": 19}, "shares_of_the_highest_filled_state_percent": {"S 3p": 77, "Au 5d": 20, "the rest": 3}, "shares_of_the_lowest_empty_state_percent": {"Ta 5d": 50, "S 3p": 20, "the rest": 30}}, "ground_state": {"method": "r²SCAN+rVV10", "program": "our DFT code", "energy_above_hull_meV_per_atom": 19, "magnetic_order": "none"}, "notes_on_the_results": {"notes": ["Part of Ta 5d lies far down, among the s bands, which pull its lower mark down to −9.4 eV, and can pull its centre too, which comes out at −3.14 eV, so neither is given as a value.", "The highest energy at which Cs 5p holds most of the states is −7.75 eV, and the next band begins 2.20 eV above that."]}, "run_times": {"this_property": ["Our DFT code, r²SCAN+rVV10 single point with density of states (16 atoms, 5×5×5 k-mesh, 11×11×11 k-mesh for the density of states): 83 s on 16 vCPUs (Intel Xeon)."]}}